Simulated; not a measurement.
{"formula": "BaRhIn2", "space_group": "Cmcm", "property": "surface energy and work function", "of": {"face": "(0 0 1)", "termination": "In, with BaRh at 1.57 Å beneath it as cut"}, "method": {"name": "r²SCAN on a slab", "program": "dft", "known_error": "In our r²SCAN tests, work functions were 0.2 eV too low on average and up to 0.7 (37 faces of 16 crystals), and five elements' mean surface energies within 21% of measurement; compounds' are untested."}, "notes": ["The surface stress is rough: in our test on one face of a metal, it went from 0.8 to 1.9 N/m with the mesh and the thickness.", "The cut breaks 15.4 Ba–In (3.61 Å), 7.7 In–In (3.08 Å) and 7.7 Rh–In (2.80 Å) bonds per nm², for the two new faces together.", "The slab is bare and stoichiometric. A learned potential (PET-OMat) chose its cut and starting positions, from which r²SCAN relaxed it. A reconstruction may have been missed, and no other thickness was tried."], "values": {"surface_energy_J_per_m2": 0.86, "work_function_eV": 3.7, "tensile_surface_stress_averaged_over_directions_N_per_m": 0.5, "outer_atoms_move_out_from_slab_middle_A": {"In": -0.13}}, "structure": {"cell": {"a": 4.514, "b": 11.519, "c": 8.041}, "sites": [["Ba", "4c", 0, 0.0491, 0.25], ["Rh", "4c", 0, 0.7852, 0.25], ["In", "8f", 0, 0.3321, 0.0555]], "relaxed_in": "r²SCAN", "starting_structure": "a calculated one from the Materials Project", "slab": {"atoms": 16, "thickness_A": 16.1, "surface_cell": {"a": 4.51, "b": 6.19, "gamma": 68.6}}}, "ground_state": {"method": "r²SCAN", "program": "dft", "energy_above_hull_meV_per_atom": 0, "magnetic_order": "none"}, "run_times": {"this_property": ["The learned potential PET-OMat, first guess at the structure, which DFT may not use (8 atoms): 10 s on 4 vCPUs (AMD EPYC).", "The learned potential PET-OMat, screening and relaxations of candidate slabs, 3 runs (at most 112 atoms): from 25 s (1 face) to 2.0 min (13 faces) on 16 vCPUs, summing to 3.0 min.", "r²SCAN relaxation in a fixed cell, 3 runs (cell with vacuum): from 28 s (16 atoms, 64 k-points, 5 steps) to 61 s (40 atoms, 20 k-points, 5 steps) on 16 vCPUs (AMD EPYC), summing to 2.2 min.", "r²SCAN single point, 6 runs: from 15 s (8 atoms, 1,008 k-points) to 56 s (40 atoms, 35 k-points, cell with vacuum) on 16 vCPUs (AMD EPYC), summing to 3.2 min.", "Together these used 2.3 vCPU-hours.", "These runs were for 3 cuts of its faces together."]}}